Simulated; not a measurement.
{"formula": "InTe", "space_group": "P6_3/mmc", "property": "relaxed structure and formation energy", "method": {"name": "r²SCAN+rVV10", "program": "dft"}, "notes": ["A learned potential took the relaxation's first steps, and DFT finished it. No distortion of lower symmetry was looked for, except any that an order of spins or orbitals brings, so the crystal may be unstable against one.", "The values with spin–orbit coupling rest on a further run, with no atom moved. All the others leave it out.", "The hull is built from a list of measured and predicted phases of these elements, in the same method. Most of those were relaxed by a learned potential and then loosely by DFT, which in a few left the potential's cell as it was.", "The states at the Fermi level are averaged over about 0.1 eV.", "The formation energy is relative to fcc In and trigonal Te."], "structure": {"cell": {"a": 4.264, "c": 7.61}, "sites": [["In", "2a", 0, 0, 0], ["Te", "2c", "1/3", "2/3", 0.25]], "relaxed_in": "r²SCAN+rVV10", "before_relaxation": {"source": "a calculated one from the Alexandria database", "space_group": "P6_3/mmc", "cell": {"a": 4.341, "c": 7.672}, "sites": [["In", "2a", 0, 0, 0], ["Te", "2c", "1/3", "2/3", 0.25]]}}, "values": {"formation_energy_eV_per_atom": -0.378, "energy_above_hull_meV_per_atom": 61, "cohesive_energy_eV_per_atom": 2.95, "band_gap_eV": 0.0, "states_at_fermi_level_per_eV_per_atom": 0.31, "unenhanced_sommerfeld_coefficient_mJ_per_K2_per_mol_of_atoms": 0.73, "density_g_per_cm3": 6.72, "volume_Å3_per_atom": 29.96, "magnetic_order": "none", "formation_energy_with_spin_orbit_eV_per_atom": -0.374, "band_gap_with_spin_orbit_eV": 0.0, "states_at_fermi_level_with_spin_orbit_per_eV_per_atom": 0.31, "dimensions_of_bonding": 3, "is_polar": false, "nearest_neighbours_Å": {"In–Te": 3.11}, "neighbours": {"In": "6 Te at 3.11 Å [InTe₆ octahedron, angles 87 to 93°]", "Te": "6 In at 3.11 Å"}, "shortest_distances_of_other_pairs_Å": {"In–In": 3.8}, "lowest_mixture_of_other_formulas": [{"formula": "In4Te3", "space_group": "Pnnm", "share_of_atoms": 0.553, "formation_energy_eV_per_atom": -0.377, "structure_is_from": "the Materials Project"}, {"formula": "In7Te10", "space_group": "R32", "share_of_atoms": 0.447, "formation_energy_eV_per_atom": -0.424, "structure_is_from": "the Materials Project"}], "energy_above_that_mixture_meV_per_atom": 20}, "measured": ["Measured on InTe (tetragonal TlSe-type, I4/mcm): band gap 0.4 eV (77 K, scanning tunnelling spectroscopy).", "Measured on InTe (I4/mcm): band gap 0.22 eV (polycrystal, optical absorption).", "Measured on InTe (I4/mcm): density 6.29 g/cm³ (298 K).", "Measured on InTe (tetragonal, I4/mcm): density 6.29 g/cm³.", "Measured on InTe (I4/mcm): formation enthalpy -17.2 kcal/mol (298 K).", "Measured on InTe (Fm-3m): volume 29.22 Å³/atom (diffraction)."], "notes_on_the_results": {"notes": ["Through its 6 Te, In shares faces with 2 In, edges with 6 In, and corners with 12 In (In–Te–In 133°).", "The crystal lies 61 meV per atom above another structure of this formula, one built by analogy with a form of InSe, in space group R3m. That structure has a formation energy of −0.439 eV per atom and 35.7 Å³ per atom, and is listed with 4 atoms in its primitive cell. On its own mesh of k-points, that structure's gap is 0.7 eV in r²SCAN+rVV10 (a full calculation, which looks between those k-points, may find it up to 1 eV narrower, or closed).", "No moments survive from a start with parallel spins."], "on_the_method": {"known_error": "On compounds with a large volume per atom in our tests, it missed measured formation enthalpies by 0.06 eV per atom and volumes by 1.7% on average. Its competing phases and elements may have used any of our builds. Put on one zero, their energies agreed within 0.13 meV per atom in nine of ten, but about one magnetic run in fifty ended in another state."}}, "run_times": {"relaxation_and_ground_state": ["The learned potential PET-MAD, first guess at the structure, which DFT may not use (4 atoms): 11 s on 4 vCPUs (AMD EPYC).", "r²SCAN+rVV10 single point, 3 runs (4 atoms): from 6 s (81 k-points, spin-polarised) to 11 s (320 k-points, spin-polarised, light settings) on 4 vCPUs (Intel Xeon), summing to 25 s.", "r²SCAN+rVV10 relaxation (4 atoms, 405 k-points, 4 steps): 8 s on 4 vCPUs (Intel Xeon).", "r²SCAN+rVV10 relaxation (4 atoms, 2,304 k-points, 5 steps): 14 s on 16 vCPUs (Intel Xeon).", "r²SCAN+rVV10 single point with band energies (4 atoms, 405 k-points, bands at 168 k-points): 13 s on 4 vCPUs (Intel Xeon).", "r²SCAN+rVV10 single point with density of states (4 atoms, 1,568 k-points): 22 s on 4 vCPUs (Intel Xeon).", "r²SCAN+rVV10+SOC single point with density of states (4 atoms, 1,568 k-points): 8 s on 16 vCPUs (AMD EPYC).", "Together these used 11 vCPU-minutes."]}}